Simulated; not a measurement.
{"formula": "V16SiC4", "space_group": "C2/m", "property": "relaxed structure and formation energy", "method": {"name": "r²SCAN", "program": "dft", "known_error": "On alloys and other crystals with few anions or none in our tests, it missed measured formation enthalpies by 0.05 eV per atom and volumes by 1.5% on average. Its competing phases and elements may have used one too. Put on one zero, their energies agreed within 0.13 meV per atom in nine of ten, but about one magnetic run in fifty ended in another state."}, "notes": ["A learned potential took the relaxation's first steps, and DFT finished it. No distortion of lower symmetry was looked for, except any that an order of spins or orbitals brings, so the crystal may be unstable against one.", "The hull is built from a list of measured and predicted phases of these elements, in the same method. Most of those were relaxed by a learned potential and then loosely by DFT, which in a few left the potential's cell as it was.", "In our tests the cohesive energies of 22 transition metals missed by 0.4 eV per atom on average, and a compound carries its elements' errors in proportion.", "The states at the Fermi level are averaged over about 0.1 eV.", "A label such as V1 counts that element's sites, in the structure's order.", "The formation energy is relative to bcc V, diamond Si and graphite.", "Our list of phases has no other structure of this formula, so none was compared."], "structure": {"cell": {"a": 10.301, "b": 7.942, "c": 6.643, "beta": 117.51}, "sites": [["V", "4g", 0, 0.3235, 0], ["V", "4i", 0.1122, 0, 0.2225], ["V", "4i", 0.28, 0, 0.7041], ["V", "4i", 0.371, 0, 0.2397], ["V", "8j", 0.1155, 0.2807, 0.4591], ["V", "8j", 0.145, 0.1578, 0.8718], ["Si", "2c", 0, 0, 0.5], ["C", "8j", 0.2112, 0.2254, 0.2203]], "relaxed_in": "r²SCAN", "before_relaxation": {"source": "a guess, made by putting other elements into another crystal's structure, and relaxing or resizing it with learned potentials", "space_group": "C2/m", "cell": {"a": 10.338, "b": 7.927, "c": 6.648, "beta": 117.88}, "sites": [["V", "4g", 0, 0.3214, 0], ["V", "4i", 0.1091, 0, 0.2208], ["V", "4i", 0.2834, 0, 0.7045], ["V", "4i", 0.3762, 0, 0.2466], ["V", "8j", 0.114, 0.2777, 0.4583], ["V", "8j", 0.1458, 0.157, 0.8714], ["Si", "2c", 0, 0, 0.5], ["C", "8j", 0.2101, 0.2241, 0.2208]]}}, "values": {"formation_energy_eV_per_atom": -0.391, "energy_above_hull_meV_per_atom": 36, "cohesive_energy_eV_per_atom": 5.62, "band_gap_eV": 0.0, "states_at_fermi_level_per_eV_per_atom": 0.66, "unenhanced_sommerfeld_coefficient_mJ_per_K2_per_mol_of_atoms": 1.55, "density_g_per_cm3": 6.14, "volume_Å3_per_atom": 11.48, "magnetic_order": "none", "dimensions_of_bonding": 3, "is_polar": false, "nearest_neighbours_Å": {"V–C": 2.05, "V–Si": 2.55}, "neighbours": {"V1": "2 C at 2.13 Å (137° apart) and 11 V at 2.42 to 2.92 Å", "V2": "2 C at 2.06 Å (120° apart), 1 Si at 2.59 Å and 13 V at 2.62 to 3.15 Å", "V3": "2 C at 2.23 Å (156° apart), 10 V (9 at 2.49 to 2.85 and 1 at 3.23 Å) and 1 Si at 2.56 Å", "V4": "2 C at 2.40 Å and 13 V (11 at 2.61 to 2.87 and 2 at 3.23 to 3.25 Å)", "V5": "2 C at 2.05 and 2.26 Å (106° apart), 11 V at 2.54 to 3.15 Å and 1 Si at 2.60 Å", "V6": "2 C at 2.07 and 2.16 Å (107° apart), 10 V at 2.42 to 2.80 Å and 1 Si at 2.55 Å", "Si": "12 V at 2.55 to 2.60 Å [icosahedron]", "C": "8 V at 2.05 to 2.40 Å"}, "lowest_mixture_of_other_formulas": [{"formula": "V2C", "space_group": "Pnma", "share_of_atoms": 0.571, "formation_energy_eV_per_atom": -0.572, "structure_is_by_analogy": true}, {"formula": "V13Si3", "space_group": "Fm-3", "share_of_atoms": 0.254, "formation_energy_eV_per_atom": -0.395, "structure_is_from": "our own calculations"}, {"formula": "V", "share_of_atoms": 0.175}], "energy_above_that_mixture_meV_per_atom": 36}, "notes_on_the_results": {"notes": ["The V₂C in the mixture lies 9 meV per atom below a measured form, which is in space group Pbcn (COD 1533881).", "The relaxed crystal is itself among the listed phases, one built by analogy with a form of Mn₁₆SiC₄.", "No lower state came from starting with parallel or opposed spins."]}, "run_times": {"relaxation_and_ground_state": ["The learned potential PET-OMat, first guess at the structure, which DFT may not use (21 atoms): 10 s on 4 vCPUs (AMD EPYC).", "r²SCAN single point (21 atoms, 36 k-points, spin-polarised): 34 s on 4 vCPUs (AMD EPYC).", "r²SCAN single point, 20 runs: from 9 s (21 atoms, 144 k-points, light settings) to 63 s (42 atoms, 72 k-points, spin-polarised, light settings) on 16 vCPUs (AMD EPYC), summing to 11 min.", "r²SCAN relaxation (21 atoms, 175 k-points, 6 steps): 22 s on 16 vCPUs (AMD EPYC).", "r²SCAN single point with band energies (21 atoms, 180 k-points, bands at 284 k-points): 34 s on 16 vCPUs (AMD EPYC).", "Together these used 3.2 vCPU-hours."]}}